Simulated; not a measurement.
{"formula": "Cu2WO4", "space_group": "P-1", "property": "point defect", "of": {"defect": "N on O's site", "site": ["O", "2i", 0.1341, 0.6645, 0.6025]}, "method": {"name": "HSE06 supercell at one k-point, with the atoms held where r²SCAN left them after a search in PBEsol, and corrected for its size", "program": "VASP 6.6.1, with our DFT code for the band gap and the permittivities, and pydefect 0.10.1 for the correction", "known_error": "Only two deep acceptors' levels were checked, which were 0.06 and 0.13 eV deeper than measured; it binds localised holes less deeply than our study in r²SCAN, by up to 2 eV in the widest gaps."}, "notes": ["Only the nearest neighbours are listed, so longer bonds may be left out.", "The remaining notes are on the crystal's structure and ground state.", "r²SCAN binds monovalent Cu in oxides too weakly against divalent Cu and the metal, by about 0.1 eV for each Cu atom in our test against measurement. So it makes Cu₂O unstable against CuO and Cu, though the real one is stable.", "r²SCAN puts Cu's and Ag's filled d levels too high, so such a compound's gap is typically 0.8 to 1.5 eV too narrow, and can close."], "caution": "Some of these results are doubtful; see the notes after them.", "structure": {"cell": {"a": 5.861, "b": 7.89, "c": 8.142, "alpha": 110.19, "beta": 95.1, "gamma": 93}, "sites": [["Cu", "1a", 0, 0, 0], ["Cu", "1b", 0, 0, 0.5], ["Cu", "2i", 0.1283, 0.3617, 0.0481], ["Cu", "2i", 0.143, 0.2423, 0.3368], ["Cu", "2i", 0.2193, 0.7041, 0.4013], ["W", "2i", 0.3475, 0.638, 0.7747], ["W", "2i", 0.4913, 0.072, 0.8201], ["O", "2i", 0.1341, 0.6645, 0.6025], ["O", "2i", 0.1389, 0.5415, 0.8754], ["O", "2i", 0.2493, 0.0652, 0.6696], ["O", "2i", 0.2801, 0.8215, 0.2472], ["O", "2i", 0.2921, 0.9226, 0.9488], ["O", "2i", 0.4196, 0.2871, 0.0086], ["O", "2i", 0.4342, 0.1735, 0.2867], ["O", "2i", 0.489, 0.4536, 0.658]], "relaxed_in": "r²SCAN", "starting_structure": "a calculated one from the Materials Project"}, "values": {"host_band_gap_eV": 2.34, "stable_charges": [0, -1], "further_charges_may_be_stable": true, "transition_levels": [{"charges": "0/-1", "above_valence_band_eV": 0.62, "below_conduction_band_eV": 1.72}]}, "ground_state": {"method": "r²SCAN", "program": "our DFT code", "energy_above_hull_meV_per_atom": 54, "magnetic_order": "none"}, "notes_on_the_results": {"notes": ["Charges from +1 to −1 were calculated, in a supercell of 84 atoms whose images lie 10.1 Å apart. There, at one mean-value k-point, away from Γ, VASP relaxed eight defect structures with PBEsol, and then, with r²SCAN, the best at each charge that the defect held. A relaxation stops, often at its first step in the second functional, once it is predicted to gain under 4 meV more in the first or 8 meV in the second, and that gain is counted. One that runs out of steps may have up to 50 meV left. The size correction (after Kumagai and Oba) uses a static permittivity of 10.8 to 12.5 by axis. Of three sites it is on the one that is lowest at a charge of −1, by 0.18 and 0.39 eV in PBEsol. Its other charges were started only there, and on another site its levels may differ. Of the eight sites that O has, only three were calculated.", "VASP then ran HSE06 on three of the defect's structures and on the perfect cell, with the atoms held. Those are the states that were stable in r²SCAN or might become so, and the hybrid hasn't tested any other charge. The valence-band top is the perfect cell's highest level, moved by r²SCAN's step from its k-point to the true top, and the gap of 2.3 eV is HSE06's by our DFT code. These values leave out spin–orbit coupling, which narrows the ground state's gap by 0.05 eV.", "As the Fermi level rises through the gap, the defect's charge goes from 0 to −1. (0/−1) lies 0.62 eV above the valence-band top and 1.72 eV below the conduction-band bottom. No positive state was found to be stable in the gap (but no starting structure put a second hole into the first one's distortion).", "Counting from the valence-band top, the study from r²SCAN's energies, in the same gap, has (0/−1) at 0.52 eV. That study's energy at a charge of 0 isn't plain r²SCAN's, whose self-interaction tends to spread a carrier. The trapped hole's energy is taken from its orbital, as calculated in the same structure without that carrier.", "At a charge of −1, it has 1 W at 1.81 Å and 2 Cu at 1.83 Å, where O had 2 Cu at 1.86 Å and 1 W at 1.87 Å. At a charge of 0, with one unpaired electron and 45% of the atoms' spin on one Cu, it has 2 Cu at 1.83 Å and 1 W at 1.83 Å, where O had 2 Cu at 1.86 Å and 1 W at 1.87 Å.", "At a charge of −1, HSE06 leaves a force of 0.9 eV/Å, net of any in the perfect cell, on an atom, so that state might gain up to some tenths of an eV by relaxing. With self-interaction taken out, the study in r²SCAN traps a hole 0.52 eV from the valence-band top, at a charge of 0. Methods can differ by half an eV or more on such a carrier, even on one structure.", "The remaining notes are on the crystal's structure and ground state.", "Learned potentials relaxed some other structures of this formula and put them higher, and DFT didn't calculate them, so one may still be lower."]}, "run_times": {"this_property": ["Our DFT code, r²SCAN single point (28 atoms, 36 k-points): 11 s on 16 vCPUs (AMD EPYC).", "Our DFT code, HSE06 single point with band energies (28 atoms, 48 k-points, bands at 4 k-points): 4.4 min on 32 vCPUs (AMD EPYC).", "Our DFT code, r²SCAN single point with band energies (28 atoms, 60 k-points, bands at 4 k-points): 11 s on 16 vCPUs (AMD EPYC).", "Our DFT code, r²SCAN DFPT Γ-point phonons, permittivity and Born charges with their ground state (28 atoms, 72 k-points, further k-points of its own for the field's response): 3.0 min on 16 vCPUs (AMD EPYC).", "pydefect, finite-size charge corrections, 13 runs: 2 to 4 s each on 4 vCPUs (AMD EPYC), summing to 37 s.", "Its runs, timed or not, include those on the perfect crystal, and the semilocal search for the defect's structures."]}}